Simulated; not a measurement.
{"formula": "Na2HF", "space_group": "R-3m", "property": "refractive index and optical absorption", "method": {"name": "r²SCAN by independent particles, moved to HSE06's gap, without excitons, local fields, phonons or spin–orbit coupling", "program": "dft", "known_error": "In our tests on 54 crystals with direct gaps over 1.2 eV, it missed the refractive index measured below the gap by 3% on average, while Abbe numbers were about a quarter too high, and absorption near the edge was often only half the measured."}, "notes": ["The onsets rest on HSE06's gap, which is too narrow in such halides, and leave out excitons, which lower a real edge and so take back part of that error. In our tests on five, that gap lay from 1.5 eV under the measured edge of absorption to 0.3 above it.", "Coordinates of k are in the reciprocal axes of the conventional cell.", "The remaining notes are on the crystal's structure and ground state.", "The gap in r²SCAN is typically 20 to 30% too narrow, by our tests."], "values": {"refractive_index_at_long_wavelengths": 1.48, "electronic_permittivity": 2.2, "refractive_index_at_589_nm": 1.51, "refractive_index_at_589_nm_by_polarisation": {"across c": 1.52, "along c": 1.48}, "birefringence_at_long_wavelengths": 0.03, "birefringence_at_589_nm": 0.036, "abbe_number": 30, "onset_of_direct_absorption_at_1_per_μm_eV": 6.23, "onset_above_band_gap_eV": 1.45, "onset_of_direct_absorption_at_10_per_μm_eV": 6.27, "direct_absorption_at_589_nm_per_μm": 0, "efficiency_of_an_ideal_solar_cell_0.5_μm_thick_by_direct_absorption_percent": 0.0}, "structure": {"cell": {"a": 3.309, "c": 16.222}, "sites": [["Na", "6c", 0, 0, 0.2479], ["H", "3a", 0, 0, 0], ["F", "3b", 0, 0, 0.5]], "relaxed_in": "r²SCAN", "starting_structure": "a calculated one from the Alexandria database"}, "ground_state": {"method": "r²SCAN", "program": "dft", "energy_above_hull_meV_per_atom": 6, "magnetic_order": "none"}, "notes_on_the_results": {"notes": ["Every transition is moved up by 0.59 eV, which makes the least direct gap 6.23 eV, as in HSE06. The band gap in HSE06 is 4.78 eV, and without phonons nothing is absorbed between the two.", "The transition across r²SCAN's least direct gap, at the zone-boundary point k = (0.5, 0, 0.5), is allowed: its Kane energy 2|p|²/m is 4.96 eV, as a mean over polarisations (7.4 across c and 0.17 along c).", "Some polarisation reaches 1 per μm at 6.23 eV, and at 6.44 eV all of them do, a spread of 0.21 eV. By axis, it is first reached at 6.23 eV across c and 6.44 eV along c.", "Up to 13 eV, the mean ε₂, smoothed by 0.1 eV, has peaks of 4.3 at 7.1 eV, 2.8 at 9.4 eV and 0.68 at 12.3 eV."]}, "run_times": {"this_property": ["HSE06 single point with band energies (4 atoms, 108 k-points, bands at 2 k-points): 3 s on 16 vCPUs (AMD EPYC).", "r²SCAN single point with independent-particle optics (4 atoms, 338 k-points, 169-point k-mesh for the optics, 26 bands, k·p interpolation between the k-points): 12 s on 4 vCPUs (Intel Xeon).", "r²SCAN single point with independent-particle optics (4 atoms, 338 k-points, 1 k-point for the optics, 9 empty bands): 4 s on 4 vCPUs (Intel Xeon).", "Together these used 1.9 vCPU-minutes."]}}